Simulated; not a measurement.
{"formula": "Co(ClO4)2", "space_group": "R-3", "property": "one free layer's structure and bands, and the energy to peel it off the crystal", "method": {"name": "r²SCAN+rVV10, with HSE06 for the gap that is marked so", "program": "dft", "known_error": "Layers with moments or a Hubbard U are all but untested against measurement, and in our tests of r²SCAN+rVV10 on others its exfoliation energies lay within the wide scatter of measurements for three crystals and 35% under the one measurement for a fourth, the gaps of 11 monolayers were on average a fifth narrower than tunnelling spectra give on a substrate (which itself narrows them), and the ionisation energies of three dichalcogenides were within 0.15 eV of the usual values on a substrate, so that with the narrow gaps their affinities came out 0.4 to 0.6 eV too large, while wide-gap BN's ionisation energy was 1.5 eV too small. Those tests were all without HSE06."}, "notes": ["The layer's values leave out spin–orbit coupling.", "The free layer keeps the order of spins that it has within the crystal, and no other was tried.", "The shortest contact between the crystal's layers is O–O.", "The layer was relaxed with about 14 Å of vacuum between its images, keeping its symmetry, and wasn't tested for distortions or unstable vibrations. Its cell is converged to about 0.3% by its stress, with any steps made between relaxations in fixed cells.", "The space group and the ground state are the bulk crystal's, as are the sizes of the errors in the later notes, though their warnings about the method hold for the layer too.", "The remaining notes are on the crystal's structure and ground state.", "Without a U, the gap in r²SCAN+rVV10 of a compound with moments on an open d shell can be several times too narrow.", "r²SCAN+rVV10 can choose the wrong magnetic order, or give one to a crystal that really has none."], "caution": "Some of these results are doubtful; see the notes after them.", "structure": {"free_layer": {"layer_group_in_its_standard_setting": "p-3", "cell": {"a": 4.746, "b": 4.746, "gamma": 120.0}, "columns": ["element", "x", "y", "height_Å", "moment_within_its_sphere_μB"], "atoms": [["Co", 0.0, 0.0, 0.0, 2.59], ["Cl", 0.3333, 0.6667, -1.746, 0.0], ["Cl", 0.6667, 0.3333, 1.746, 0.0], ["O", 0.3333, 0.6667, -3.151, 0.02], ["O", 0.0499, 0.6775, -1.226, 0.03], ["O", 0.3225, 0.3724, -1.226, 0.03], ["O", 0.6276, 0.9501, -1.226, 0.03], ["O", 0.3724, 0.0499, 1.226, 0.03], ["O", 0.6775, 0.6276, 1.226, 0.03], ["O", 0.9501, 0.3225, 1.226, 0.03], ["O", 0.6667, 0.3333, 3.151, 0.02]], "relaxed_in": "r²SCAN+rVV10"}, "bulk_crystal": {"cell": {"a": 4.782, "c": 20.87}, "sites": [["Co", "3a", 0, 0, 0], ["Cl", "6c", 0, 0, 0.2506], ["O", "6c", 0, 0, 0.1832], ["O", "18f", 0.0122, 0.2928, 0.7247]], "relaxed_in": "r²SCAN+rVV10", "starting_structure": "a calculated one from the Materials Project"}}, "values": {"exfoliation_energy_meV_per_Å2": 12.4, "exfoliation_energy_meV_per_atom": 22, "layer_band_gap_eV": 1.85, "layer_gap_is_direct": null, "layer_least_direct_gap_within_one_spin_eV": 1.91, "layer_least_direct_gap_at": "M", "layer_band_gap_hse06_eV": 4.93, "layer_ionisation_energy_eV": 7.66, "layer_electron_affinity_eV": 5.81, "layer_magnetic_order": "ferromagnetic", "layer_net_moment_μB_per_formula_unit": 3.0, "layer_thickness_between_outermost_nuclei_Å": 6.3, "layer_strain_when_freed_percent": -0.7, "layer_spacing_in_the_crystal_Å": 6.96, "shortest_contact_between_layers_Å": 2.85}, "ground_state": {"method": "r²SCAN+rVV10", "program": "dft", "energy_above_hull_meV_per_atom": 195, "magnetic_order": "ferromagnetic", "kind_of_order_is_decided_in_this_method": false}, "notes_on_the_results": {"notes": ["The layer's gap comes out indirect, with its valence top at M and its conduction bottom at Γ, but by under 0.1 eV, too little for the method to settle.", "In HSE06, by the DFT code, at the same positions and without spin–orbit coupling, the layer's gap is 4.93 eV. The crystal's gap in HSE06 is 4.91 eV.", "The remaining notes are on the crystal's structure and ground state.", "The magnetic order is undecided, since the lowest states are too close to rank with confidence."]}, "run_times": {"this_property": ["r²SCAN+rVV10 single point, 5 runs (11 atoms, spin-polarised): from 8 s to 18 s (both of those: 100 k-points) on 4 vCPUs (AMD EPYC), summing to 63 s.", "r²SCAN+rVV10 single point (11 atoms, 100 k-points, spin-polarised): 9 s on 16 vCPUs (AMD EPYC).", "r²SCAN+rVV10 relaxation in a fixed cell, 3 runs (11 atoms, 25 k-points, spin-polarised, cell with vacuum): from 7 s (6 steps) to 9 s (5 steps) on 16 vCPUs (AMD EPYC), summing to 24 s.", "r²SCAN+rVV10 single point with band energies, 3 runs (11 atoms, 25 k-points, spin-polarised, cell with vacuum): from 10 s (bands at 36 k-points) to 17 s (bands at 63 k-points) on 16 vCPUs (AMD EPYC), summing to 42 s.", "HSE06 single point with band energies, 2 runs (11 atoms, spin-polarised): 24 s (49 k-points, bands at 3 k-points) and 26 s (25 k-points, bands at 2 k-points, cell with vacuum) on 16 vCPUs (AMD EPYC).", "Together these used 38 vCPU-minutes."]}}